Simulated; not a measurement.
{"formula": "CsCeSnSe3", "space_group": "P2_1/m", "property": "Mössbauer parameters", "of": {"nucleus": "119Sn"}, "method": {"name": "r²SCAN+rVV10", "program": "dft", "known_error": "In our tests its isomer shifts missed 27 measured ones by 0.12 mm/s on average, and its splittings were typically a quarter off, and too large for tin(II)."}, "notes": ["The parameters are for atoms at rest. Velocities are for the γ ray of 23.87 keV. The splitting has the sign of eQVzz, for the excited level's tabulated quadrupole moment Q of −132 mb (Stone, IAEA, INDC(NDS)-0833, 2021).", "The hyperfine field rests on the calculated magnetic order, leaves out its orbital and dipolar parts, and isn't given as a value. At Sb in Pd₂MnSb it was 15% too large (Phys. Rev. C 13, OSTI 7362589).", "The isomer shift is against CaSnO₃ or SnO₂, from the density at the nucleus by a straight line that is fitted to the measured shifts of 27 sites. How well it ranks similar crystals hasn't been tested.", "Spin–orbit coupling is left out, which can move the gradients at and beside Ce and Sn. In our tests it moved some heavy elements' by next to nothing, and Bi's in Bi₂Se₃ by over half.", "The gradients are those of the magnetic state, whose order, uneven filling of the orbitals or slight distortion can give a site a gradient or an asymmetry that the structure's symmetry forbids.", "The remaining notes are on the crystal's structure and ground state.", "r²SCAN leaves the 4f electron of trivalent Ce at the Fermi level, which can make an insulator a metal. A partly filled 4f shell has several states in r²SCAN, and a calculation can end in one that is up to 0.1 eV per atom above the lowest.", "Beside the open 4f shell of trivalent Ce, Eu or Yb, the gap in r²SCAN+rVV10 usually opens at the 4f levels, and was 4 to 8 times too narrow in our tests on five oxides.", "r²SCAN+rVV10 can choose the wrong magnetic order, or give one to a crystal that really has none."], "caution": "The crystal's structure or ground state is in some doubt; see the notes after the results.", "structure": {"cell": {"a": 9.198, "b": 4.28, "c": 11.687, "beta": 108.77}, "sites": [["Cs", "2e", 0.2361, 0.25, 0.2738], ["Ce", "2e", 0.6436, 0.25, 0.1534], ["Sn", "2e", 0.1356, 0.25, 0.5605], ["Se", "2e", 0.1123, 0.25, 0.7792], ["Se", "2e", 0.5888, 0.25, 0.8923], ["Se", "2e", 0.6635, 0.25, 0.4166]], "relaxed_in": "r²SCAN+rVV10", "starting_structure": "a calculated one from the Alexandria database"}, "values": {"sites": {"Sn": {"isomer_shift_mm_per_s": 2.87, "quadrupole_splitting_mm_per_s": 0.99, "Vzz_1e21_V_per_m2": -11.9, "asymmetry": 0.15, "Vzz_axis": "at 38° to its shortest bond (to Se)", "contact_hyperfine_field_T": null}}}, "ground_state": {"method": "r²SCAN+rVV10", "program": "dft", "energy_above_hull_meV_per_atom": 23, "magnetic_order": "ferromagnetic", "kind_of_order_is_decided_in_this_method": false}, "notes_on_the_results": {"notes": ["At Sn the calculation gives a contact hyperfine field of +0.8 T, counted as positive along the crystal's net spin moment.", "By Löwdin's projections, Sn's valence shell holds 1.62 s and 2.03 p electrons, of which the p orbital along the axis of Vzz holds 0.76 electrons, and the two across it 0.64 each on average. These counts move charge from anions to cations, so they compare only between sites with like neighbours, and to about 0.03 electron. In our tests an imbalance of under 0.2 electron followed the gradient poorly. In a few test crystals an s electron was worth about +3.6 mm/s of shift, and a p electron −0.4.", "The remaining notes are on the crystal's structure and ground state.", "The magnetic order is undecided, since the lowest states are too close to rank with confidence."]}, "run_times": {"this_property": ["r²SCAN+rVV10 single point with electric field gradients (12 atoms, 48 k-points, spin-polarised): 72 s on 16 vCPUs (Intel Xeon).", "r²SCAN+rVV10 single point (12 atoms, 48 k-points, spin-polarised): 72 s on 16 vCPUs (Intel Xeon).", "Together these used 38 vCPU-minutes."]}}